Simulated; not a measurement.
{"property": "how strain changes a hop's barrier", "host": "β-Ga2O3", "formula": "Ga2O3", "defect": "an interstitial C", "symbol": "C_i", "method": "Plane-wave PAW DFT, in a supercell of 170 sites with one k-point away from Γ, Gaussian smearing of 0.01 eV and no symmetry, at 0 K and without vibrations, dispersion or spin–orbit coupling. The starts are the lowest form and the highest saddle of the lowest path for long-range travel that a search with elastic bands had found in r²SCAN, without strain and with an older build. r²SCAN relaxed the atoms to 0.005 eV/Å without strain, and to 0.01 at each strain of the series. The saddle, to twice those forces, came from a minimum-mode search that tested its curvature and order once but not its ends, and was mostly followed by relaxations across that mode and our own Newton steps along it. HSE06 and PBEsol each moved the atoms again, without strain. Each method has its own lattice and elastic constants, and its cutoff's middle is 570 eV in r²SCAN, 510 eV in HSE06 and 510 eV in PBEsol. Each relaxed cell was searched for lower electronic states. A strained one starts from the unstrained structure and magnetic order, so another form may come lower under strain. Dipoles come from the stress less the perfect supercell's, averaged over the defect's own symmetry.", "known_error": "This kind missed its check against measurements. The main methods missed five measured migration volumes, all small, by 93% of their mean size on average. Only one was in a host with a gap, germanium, where r²SCAN has the right sign but over twice the size. No saddle's anisotropy was checked. A migration volume can depend on the supercell's size, mostly in oxides and Ge. In r²SCAN a larger supercell changed 13 of 77 migration volumes by over 10% and 0.5 Å³, with a median of 19% among those. Ten of them were among the 32 in oxides, and two among the five in Ge.", "definitions": "Strain and stress are positive in tension. The conventional cell's a lies along x and its b in the plane of x and y, and tensors are listed as xx, yy, zz, yz, xz and xy. The elastic dipole is minus the formation energy's slope in the strain, with the atoms' chemical potentials fixed. The relaxation volume is that energy's slope in the pressure, where 1 Å³ is 6.24 meV/GPa. It's the crystal's change of volume at a fixed number of sites. An atom's listed neighbours are only its nearest, and may leave out bonds that are over about a tenth longer. The barrier is the saddle's energy over the lowest form's, which needn't lie beside it, and leaves out the defect's formation. The migration dipole is the saddle's less the mean over the lowest form's orientations, and a positive migration volume means that pressure raises the barrier. Under biaxial strain the crystal is a film on the named plane with a free face, and under uniaxial stress a bar along the named direction with free sides, both by linear elasticity.", "notes": ["This charge needn't be the stable one at a given Fermi level.", "Without strain, one such path runs only along one line, or any equivalent one, and the search found none as low that spreads further."], "host_crystal": {"space_group": "C2/m", "a_b_c_Å": {"r²SCAN": [12.256, 3.04, 5.809], "HSE06": [12.279, 3.042, 5.808], "PBEsol": [12.279, 3.047, 5.81]}, "β_in_r²SCAN_degrees": 103.8, "volume_per_atom_Å3": {"r²SCAN": 10.51, "HSE06": 10.53, "PBEsol": 10.56}, "bulk_modulus_GPa": {"r²SCAN": 181, "HSE06": 181, "PBEsol": 168}, "elastic_constants_in_r²SCAN_GPa": {"C11": 243, "C12": 126, "C13": 138, "C15": -20, "C22": 355, "C23": 84, "C25": 13, "C33": 355, "C35": 9, "C44": 55, "C46": 19, "C55": 74, "C66": 99}, "band_gap_eV": {"r²SCAN": 3.02, "HSE06": 4.19, "PBEsol": 2.23}, "gap_under_pressure_meV_per_GPa": {"r²SCAN": 45.0, "HSE06": 46.3, "PBEsol": 45.6}}, "lowest_form": {"charge": 0, "net_spin_μB": 0, "structure_in_r²SCAN": {"point_group_within_0.1_Å": "1", "in_words": "One C has 1 O at 1.25 Å and 2 Ga at 1.94 to 1.98 Å, and lies 0.52 Å from a site of O, which in the perfect crystal has 3 neighbours at a mean 1.91 Å. One O lies between the sites, with 1 C at 1.25 Å and 1 Ga at 1.92 Å. The host's other largest moves are Ga by 0.43 Å and O by 0.31 Å.", "nearest_atoms_Å": ["O 0.20 0.58 0.12", "C -0.20 -0.58 -0.12", "Ga -0.58 1.53 1.58", "Ga -0.81 -0.35 -1.94", "Ga -0.57 -1.84 1.37", "O -1.80 -1.88 -2.08"]}, "Bader_charges_and_volumes_in_r²SCAN": "C +0.22 e and 9.5 Å³; O -1.26 e and 11.0 Å³; the perfect host's Ga +1.99 e and 7.7 Å³; the perfect host's O -1.33 e and 12.4 Å³", "elastic_dipole_eV": {"r²SCAN": [12.3, 16.7, 17.0, 4.3, 2.7, 4.9], "HSE06": [12.3, 16.7, 17.4, 4.4, 2.6, 4.6], "PBEsol": [11.5, 15.3, 15.7, 4.1, 2.6, 4.5]}, "relaxation_volume_Å3": {"r²SCAN": 13.2, "HSE06": 13.3, "PBEsol": 13.1}}, "saddle": {"charge": 0, "net_spin_μB": 0, "structure_in_r²SCAN": {"point_group_within_0.1_Å": "1", "in_words": "One C lies between the sites, with 1 O at 1.45 Å, 1 O at 1.71 Å and 2 Ga at 1.87 to 2.00 Å. One O has 1 C at 1.45 Å and 2 Ga at 1.96 to 2.00 Å, and lies 0.52 Å from a site of O, which in the perfect crystal has 3 neighbours at a mean 1.91 Å. The host's other largest moves are Ga by 0.52 Å, O by 0.39 Å, O by 0.38 Å and O by 0.34 Å.", "nearest_atoms_Å": ["O 0.22 -0.64 0.25", "C -0.22 0.64 -0.25", "O -0.97 0.90 -1.76", "Ga 1.29 1.59 -0.83", "Ga 1.01 -0.38 2.03", "Ga -2.15 1.12 -0.10", "Ga 1.01 -1.95 -1.04", "O 0.80 3.03 0.34", "O -2.06 1.17 1.74"]}, "Bader_charges_and_volumes_in_r²SCAN": "C -0.02 e and 9.0 Å³; O -1.21 e and 11.2 Å³", "elastic_dipole_eV": {"r²SCAN": [12.7, 21.0, 22.7, 5.2, -7.1, 7.0], "HSE06": [12.5, 20.9, 22.3, 5.1, -6.8, 6.9], "PBEsol": [11.7, 19.3, 21.3, 4.5, -6.6, 6.3]}, "relaxation_volume_Å3": {"r²SCAN": 15.5, "HSE06": 15.5, "PBEsol": 15.3}}, "hop": {"largest_moves_between_its_ends": "C by (-0.7, 1.1, -1.1) Å", "barrier_eV": {"r²SCAN": 1.83, "HSE06": 1.81, "PBEsol": 1.67}, "migration_dipole_eV": {"r²SCAN": [0.4, 4.3, 5.6, 5.2, -9.8, 7.0], "HSE06": [0.3, 4.2, 5.0, 5.1, -9.4, 6.9], "PBEsol": [0.2, 4.0, 5.6, 4.5, -9.2, 6.3]}, "migration_volume_Å3": {"r²SCAN": 2.3, "HSE06": 2.2, "PBEsol": 2.2}, "slopes_of_the_barrier": {"meV_per_%_of_biaxial_strain": {"(0 0 1)": {"r²SCAN": 4, "HSE06": -2, "PBEsol": 9}}, "meV_per_%_of_strain_under_uniaxial_stress": {"[1 0 0]": {"r²SCAN": 61, "HSE06": 57, "PBEsol": 61}}}, "classical_rates_with_an_assumed_prefactor_of_1e13_per_s": {"at_400_°C": {"log10_of_hops_per_s": {"r²SCAN": -0.7, "HSE06": -0.6, "PBEsol": 0.5}, "factor_at_1_GPa_of_pressure": {"r²SCAN": 0.78, "HSE06": 0.79, "PBEsol": 0.79}, "range_of_the_methods_in_decades": 1.2}, "at_1000_°C": {"log10_of_hops_per_s": {"r²SCAN": 5.7, "HSE06": 5.8, "PBEsol": 6.4}, "factor_at_1_GPa_of_pressure": {"r²SCAN": 0.88, "HSE06": 0.88, "PBEsol": 0.88}, "range_of_the_methods_in_decades": 0.7}}}, "agreement_of_the_methods": "Each of the defect's volumes and slopes has 3 methods. Of the 5 that aren't close to zero, they differ on the sign of 1 (the biaxial slope for the barrier on (0 0 1)), and their range is a median 7% of the largest size.", "series_in_r²SCAN": {"hydrostatic_pressure": {"volume_change_%": [-1.5, 0.0, 1.5], "pressure_GPa": [2.8, 0.0, -2.63], "lowest_form": {"change_in_formation_energy_meV": [226, 0, -222], "mean_distance_from_C_to_its_1_nearest_O_Å": [1.254, 1.253, 1.252]}, "saddle": {"change_in_formation_energy_meV": [266, 0, -260], "mean_distance_from_C_to_its_1_nearest_O_Å": [1.449, 1.448, 1.446]}, "barrier_eV": [1.872, 1.832, 1.794]}, "biaxial_strain_on_(0 0 1)": {"strain_%": [-2.0, -1.0, 0.0, 1.0, 2.0], "stress_GPa": [-6.97, -3.54, 0.0, 3.55, 7.05], "volume_change_per_unit_strain": 1.37, "lowest_form": {"change_in_formation_energy_meV": [394, 192, 0, -184, -366], "mean_distance_from_C_to_its_1_nearest_O_Å": [1.256, 1.254, 1.253, 1.252, 1.25]}, "saddle": {"change_in_formation_energy_meV": [343, 178, 0, -189, -386], "mean_distance_from_C_to_its_1_nearest_O_Å": [1.442, 1.446, 1.448, 1.447, 1.44]}, "barrier_eV": [1.781, 1.819, 1.832, 1.828, 1.812]}, "uniaxial_stress_along_[1 0 0]": {"strain_%": [-1.0, 0.0, 1.0], "stress_GPa": [-1.54, 0.0, 1.56], "volume_change_per_unit_strain": 0.38, "lowest_form": {"change_in_formation_energy_meV": [28, 0, -28], "mean_distance_from_C_to_its_1_nearest_O_Å": [1.254, 1.253, 1.253]}, "saddle": {"change_in_formation_energy_meV": [-33, 0, 34], "mean_distance_from_C_to_its_1_nearest_O_Å": [1.441, 1.448, 1.454]}, "barrier_eV": [1.771, 1.832, 1.894]}}, "run_times": ["r²SCAN relaxation and search for lower states of the perfect supercell, in the DFT code (170 atoms): 139 s on 8 vCPUs (AMD EPYC).", "r²SCAN relaxation and search for lower states, in the DFT code (171 atoms): 529 s on 8 vCPUs (Intel Xeon).", "r²SCAN relaxations and searches for lower states under strain of the perfect supercell, in the DFT code, 3 runs (170 atoms): 254 to 506 s each on 8 vCPUs (AMD EPYC).", "r²SCAN relaxations and searches for lower states under strain, in the DFT code (171 atoms): 1,955 s on 8 vCPUs (AMD EPYC).", "r²SCAN saddle search and search for lower states, in the DFT code (171 atoms): 2,109 s on 8 vCPUs (Intel Xeon).", "r²SCAN saddle searches and searches for lower states under strain, in the DFT code (171 atoms): 2,897 s on 8 vCPUs (Intel Xeon).", "HSE06 relaxation and search for lower states of the perfect supercell, in the DFT code (170 atoms): 29 s on one H200.", "HSE06 relaxation and search for lower states, in the DFT code (171 atoms): 45 s on one H200.", "HSE06 saddle search and search for lower states, in the DFT code (171 atoms): 88 s on one H200.", "PBEsol relaxation and search for lower states of the perfect supercell, in the DFT code (170 atoms): 99 s on 8 vCPUs (AMD EPYC).", "PBEsol relaxation and search for lower states, in the DFT code (171 atoms): 425 s on 8 vCPUs (Intel Xeon).", "PBEsol saddle search and search for lower states, in the DFT code (171 atoms): 252 s on 8 vCPUs (Intel Xeon)."]}